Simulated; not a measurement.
{"material": "amorphous SiO₂/largely crystalline HfO₂ with an oxide layer of 50% Ba and 50% Tl", "family": "dipole layers between amorphous silica and largely crystalline hafnia", "design": {"dopant": "Tl", "codopant": "Ba", "share": 50}, "added_cations_1e14_per_cm2": {"Ba": 3.63, "Tl": 3.63}, "method": "Learned potentials made this structure. NEP89 quenched the two films, and PET-MAD relaxed them, and then, with every mass set to 25 u, melted the middle of the stack at 5000 K, held it at 3200 K for 4.5 ps, cooled it to 1400 K in 9 ps and then to 100 K, and relaxed it. r²SCAN at 500 eV (PAW, Γ point, dipole correction) then relaxed it for up to 12 steps, towards 0.12 eV/Å. Atoms tagged 0 stayed where the potentials put them, and those tagged 2 moved as one body. The undoped stacks' and crystalline oxides' values were calculated beforehand in the DFT code, with the same PAW files. A threshold shift is the vacuum step of a blank, which is the same stack with a layer of HfO₂, less this stack's.", "check_against_measurements": "This method missed its check: for six elements, differences between mean shifts were 0.32 V off, where 0.25 was allowed and predicting no change gives 0.44. That supports a large change's direction, and not its size. The other quantities are unchecked. No measured shift was compared for Ba. No measured shift was compared for Tl.", "limits": "There is no silicon channel, gate metal or fixed charge, and the layer was put at the interface by hand. The potentials have no explicit long-range electrostatics. PET-MAD's energies favour large dipoles more than r²SCAN's do, so it probably exaggerates differences between layers. The slab's free faces can set its gap. The melt's height is fixed by an assumed volume for each oxide, which the added thickness mostly repeats.", "note": "This is one small glass. Its step scatters from glass to glass by 0.6 to 1.2 V, depending on the layer, so only the mean of many is a prediction. A state's shares are as the DFT code divides it among the atoms, and another division would give other shares.", "zero_of_the_shifts": "The blank only adds HfO₂ to HfO₂, which should shift nothing, yet its vacuum step lies 0.26 ± 0.05 V from that of the stack with no layer, for an unknown cause. So the zero of these shifts is unsure by about that much, and those from the blank were mostly more negative than the measured ones.", "threshold_shift_of_all_cells_V": {"mean": -1.198, "standard_error": 0.087, "cells": 123, "mean_from_the_stack_with_no_layer": -0.944}, "r2SCAN": {"vacuum_step_hafnia_less_silica_eV": -0.799, "slab_gap_eV": 3.238, "highest_filled_state_shares": {"Si": 0.0, "O": 0.56, "Hf": 0.03, "Tl": 0.39, "Ba": 0.01}, "lowest_empty_state_shares": {"Si": 0.0, "O": 0.42, "Hf": 0.58, "Tl": 0.0, "Ba": 0.0}, "threshold_shift_V": -0.362, "largest_force_left_eV_per_angstrom": 0.106, "dopants": {"Ba": {"effective_coordination_number": 5.18, "oxygen_bond_angstrom": 2.664, "share_of_its_oxygens_on_Si": 0.35, "share_of_its_oxygens_on_Hf": 0.65}, "Tl": {"effective_coordination_number": 2.58, "oxygen_bond_angstrom": 2.471, "share_of_its_oxygens_on_Si": 0.25, "share_of_its_oxygens_on_Hf": 0.75}}, "Si_O_Si_bridges": 46, "oxygens_on_one_Si": 4, "O_O_bonds": 0}, "structure_from_the_learned_potentials": {"cell_angstrom": [10.5, 10.5, 30.0], "elements": "Si Si O O Si O Si O Si Si O O O O O O Si O O Si O O Si O O O O O Si O O O O Si O O Si Si O O Si O Si Si O O Si Si O O O O O O Si O O O O O O O Si O O Si O Si Si O O Si O O O O O O Hf O Hf O O O Hf O O O O O O O Hf O O Hf O O O Hf O Hf Hf Hf Hf O Hf O Hf Hf O Hf O O O O O Hf O O Hf Hf O O Hf Hf O O O O O O O O O Hf Hf O O O Hf O Hf Hf Tl Ba Ba O Ba O Tl O Ba O O Tl O Tl", "tags": "01010000111000011101111001001111111001100001110001010110001110011110111022211112211121111122122211112122122121122121211221212111121112221121111211111111111111", "positions_angstrom": [[4.026, 0.804, 6.286], [8.503, 5.014, 13.298], [7.85, 9.579, 5.44], [7.529, 6.736, 10.13], [6.425, 9.243, 6.198], [7.815, 1.216, 8.654], [9.622, 6.257, 6.116], [5.628, 2.714, 8.934], [5.361, 9.141, 10.534], [2.61, 2.58, 10.973], [1.386, 3.346, 11.702], [0.784, 2.546, 5.595], [5.471, 4.987, 5.647], [0.204, 5.222, 5.415], [9.85, 6.064, 7.734], [5.291, 7.915, 9.428], [6.53, 1.551, 9.646], [1.969, 9.476, 9.213], [6.724, 6.075, 7.708], [6.214, 6.55, 9.182], [10.359, 4.412, 9.824], [3.552, 3.693, 10.308], [10.373, 3.81, 11.317], [9.876, 7.841, 5.768], [8.093, 5.905, 5.606], [5.816, 0.086, 9.909], [2.8, 4.302, 5.535], [1.184, 4.244, 7.608], [7.463, 7.27, 11.648], [6.913, 2.088, 11.108], [1.505, 6.525, 9.147], [2.036, 1.675, 9.75], [8.087, 1.062, 13.357], [4.69, 4.009, 9.225], [5.446, 5.291, 9.836], [3.598, 0.368, 7.82], [8.024, 10.09, 8.564], [1.368, 8.054, 9.82], [6.263, 8.391, 11.724], [4.524, 2.376, 6.13], [1.084, 0.961, 5.899], [5.212, 10.276, 5.814], [9.383, 9.387, 6.01], [9.498, 9.04, 10.94], [9.793, 4.979, 12.28], [8.968, 5.156, 14.796], [1.238, 4.073, 5.996], [2.177, 0.593, 8.608], [4.113, 4.438, 7.787], [4.07, 9.599, 11.374], [6.049, 7.687, 5.799], [1.769, 7.999, 11.424], [2.629, 0.649, 5.418], [8.286, 9.719, 10.117], [8.033, 2.212, 12.273], [6.734, 9.429, 7.8], [9.28, 9.691, 7.615], [1.032, 0.646, 7.486], [7.706, 3.592, 13.118], [9.437, 2.507, 11.475], [2.267, 10.118, 13.097], [10.432, 10.447, 5.317], [4.257, 4.004, 6.23], [8.778, 8.105, 12.064], [7.388, 6.15, 12.806], [1.18, 8.984, 12.624], [0.692, 8.29, 13.963], [0.467, 5.274, 8.628], [3.71, 0.156, 12.58], [10.246, 8.184, 9.816], [4.735, 0.224, 13.788], [6.55, 6.152, 6.113], [5.422, 9.853, 23.871], [7.888, 8.434, 22.528], [2.873, 9.977, 23.984], [0.685, 1.099, 18.434], [0.054, 3.504, 19.288], [1.062, 9.833, 20.406], [1.806, 2.903, 18.345], [10.396, 10.004, 24.027], [9.724, 1.43, 23.674], [7.683, 10.099, 16.463], [0.056, 8.079, 21.908], [5.207, 6.128, 19.259], [9.491, 4.767, 23.541], [1.219, 6.312, 16.535], [8.408, 1.62, 18.175], [8.277, 2.948, 20.376], [5.871, 1.111, 18.28], [0.123, 4.834, 21.869], [2.984, 6.634, 23.912], [7.912, 4.582, 22.357], [4.747, 1.194, 19.953], [0.488, 3.093, 23.821], [8.357, 6.46, 24.002], [6.644, 10.038, 22.301], [5.293, 3.236, 19.725], [3.251, 1.439, 18.477], [5.241, 5.134, 21.852], [1.713, 6.595, 18.374], [5.452, 1.378, 22.065], [4.379, 8.014, 19.819], [4.127, 8.316, 23.422], [1.817, 3.089, 22.295], [7.37, 10.081, 18.392], [2.64, 8.343, 22.008], [1.529, 10.04, 22.378], [6.946, 6.748, 16.52], [4.179, 1.13, 23.675], [9.703, 1.585, 19.756], [7.956, 4.845, 18.533], [9.549, 8.109, 23.579], [0.297, 6.52, 23.883], [3.696, 9.942, 19.954], [2.718, 4.881, 22.068], [6.369, 10.431, 20.39], [5.705, 1.82, 24.683], [3.898, 4.752, 20.164], [0.632, 8.575, 18.192], [8.575, 3.04, 24.383], [6.853, 6.408, 22.485], [9.13, 4.84, 20.222], [7.963, 0.95, 22.953], [0.076, 1.45, 21.88], [4.247, 5.017, 23.576], [7.008, 6.752, 18.455], [7.873, 6.489, 20.607], [8.481, 8.171, 18.443], [3.103, 8.081, 18.222], [3.404, 3.094, 23.746], [0.023, 6.398, 19.584], [5.334, 8.21, 21.723], [2.821, 6.574, 20.331], [5.476, 6.846, 23.859], [2.657, 1.225, 22.154], [1.611, 6.544, 22.314], [6.946, 3.016, 18.549], [5.926, 8.546, 18.628], [5.936, 4.373, 24.363], [2.648, 3.083, 20.389], [2.158, 10.062, 18.504], [6.436, 3.3, 16.674], [9.996, 8.466, 19.803], [6.765, 2.887, 23.443], [0.765, 0.487, 15.412], [6.897, 9.494, 14.243], [9.559, 7.505, 15.935], [1.846, 2.851, 16.381], [8.627, 2.516, 15.618], [8.912, 10.206, 19.905], [1.773, 4.722, 14.813], [3.462, 1.665, 11.978], [4.316, 1.639, 16.081], [0.03, 9.9, 11.821], [2.756, 4.784, 18.406], [3.088, 8.09, 15.386], [2.546, 10.145, 16.517], [5.626, 5.252, 15.421]]}, "structure_after_r2SCAN": {"cell_angstrom": [10.5, 10.5, 30.0], "elements": "Si Si O O Si O Si O Si Si O O O O O O Si O O Si O O Si O O O O O Si O O O O Si O O Si Si O O Si O Si Si O O Si Si O O O O O O Si O O O O O O O Si O O Si O Si Si O O Si O O O O O O Hf O Hf O O O Hf O O O O O O O Hf O O Hf O O O Hf O Hf Hf Hf Hf O Hf O Hf Hf O Hf O O O O O Hf O O Hf Hf O O Hf Hf O O O O O O O O O Hf Hf O O O Hf O Hf Hf Tl Ba Ba O Ba O Tl O Ba O O Tl O Tl", "tags": "01010000111000011101111001001111111001100001110001010110001110011110111022211112211121111122122211112122122121122121211221212111121112221121111211111111111111", "positions_angstrom": [[4.026, 0.804, 6.286], [8.509, 4.993, 13.295], [7.85, 9.579, 5.44], [7.547, 6.734, 10.126], [6.425, 9.243, 6.198], [7.815, 1.216, 8.654], [9.622, 6.257, 6.116], [5.628, 2.714, 8.934], [5.387, 9.141, 10.545], [2.617, 2.59, 10.961], [1.382, 3.324, 11.7], [0.784, 2.546, 5.595], [5.471, 4.987, 5.647], [0.204, 5.222, 5.415], [9.85, 6.064, 7.734], [5.309, 7.915, 9.435], [6.534, 1.555, 9.643], [1.97, 9.48, 9.201], [6.724, 6.075, 7.708], [6.227, 6.548, 9.19], [10.366, 4.396, 9.816], [3.534, 3.717, 10.288], [10.368, 3.781, 11.308], [9.876, 7.841, 5.768], [8.093, 5.905, 5.606], [5.833, 0.087, 9.91], [2.8, 4.302, 5.535], [1.184, 4.244, 7.608], [7.478, 7.26, 11.649], [6.906, 2.124, 11.09], [1.505, 6.522, 9.142], [2.04, 1.68, 9.743], [8.033, 0.98, 13.288], [4.694, 4.011, 9.225], [5.46, 5.286, 9.835], [3.598, 0.368, 7.82], [8.024, 10.09, 8.564], [1.374, 8.056, 9.814], [6.29, 8.392, 11.73], [4.524, 2.376, 6.13], [1.084, 0.961, 5.899], [5.212, 10.276, 5.814], [9.383, 9.387, 6.01], [9.503, 9.033, 10.94], [9.79, 4.949, 12.268], [8.969, 5.201, 14.782], [1.238, 4.073, 5.996], [2.177, 0.593, 8.608], [4.113, 4.438, 7.787], [4.097, 9.609, 11.377], [6.049, 7.687, 5.799], [1.792, 8.027, 11.409], [2.629, 0.649, 5.418], [8.291, 9.707, 10.112], [8.03, 2.174, 12.254], [6.734, 9.429, 7.8], [9.28, 9.691, 7.615], [1.032, 0.646, 7.486], [7.733, 3.553, 13.125], [9.437, 2.475, 11.46], [2.281, 10.188, 13.042], [10.432, 10.447, 5.317], [4.257, 4.004, 6.23], [8.804, 8.08, 12.06], [7.385, 6.111, 12.774], [1.208, 9.032, 12.597], [0.752, 8.33, 13.936], [0.467, 5.274, 8.628], [3.747, 0.191, 12.56], [10.254, 8.181, 9.815], [4.762, 0.261, 13.774], [6.55, 6.152, 6.113], [5.558, 10.243, 23.802], [8.023, 8.824, 22.46], [3.008, 10.367, 23.915], [0.82, 1.487, 18.317], [0.227, 3.867, 19.244], [1.143, 10.249, 20.333], [1.985, 3.278, 18.273], [10.531, 10.394, 23.958], [9.859, 1.82, 23.605], [7.483, 10.601, 16.39], [0.186, 8.461, 21.835], [5.349, 6.52, 19.21], [9.626, 5.157, 23.472], [1.382, 6.558, 16.509], [8.531, 1.956, 18.138], [8.451, 3.316, 20.31], [5.988, 1.521, 18.278], [0.261, 5.226, 21.804], [3.119, 7.024, 23.843], [8.047, 4.972, 22.288], [4.836, 1.599, 19.916], [0.623, 3.483, 23.752], [8.492, 6.85, 23.933], [6.779, 10.428, 22.232], [5.446, 3.634, 19.679], [3.386, 1.794, 18.404], [5.385, 5.513, 21.793], [1.856, 6.961, 18.337], [5.587, 1.768, 21.996], [4.506, 8.411, 19.76], [4.262, 8.706, 23.354], [1.952, 3.479, 22.226], [7.451, 10.471, 18.37], [2.775, 8.733, 21.939], [1.664, 10.43, 22.309], [7.029, 7.117, 16.436], [4.314, 1.52, 23.606], [9.873, 1.936, 19.692], [8.086, 5.244, 18.486], [9.684, 8.499, 23.51], [0.432, 6.91, 23.814], [3.795, 10.325, 19.895], [2.853, 5.271, 21.999], [6.456, 10.79, 20.324], [5.84, 2.21, 24.614], [4.058, 5.135, 20.107], [0.767, 8.914, 18.147], [8.71, 3.43, 24.314], [6.988, 6.798, 22.416], [9.286, 5.218, 20.155], [8.098, 1.34, 22.884], [0.209, 1.848, 21.814], [4.382, 5.407, 23.508], [7.131, 7.141, 18.379], [8.054, 6.911, 20.54], [8.6, 8.577, 18.319], [3.24, 8.45, 18.15], [3.538, 3.484, 23.677], [0.149, 6.759, 19.509], [5.462, 8.587, 21.657], [2.95, 6.962, 20.267], [5.611, 7.236, 23.79], [2.792, 1.615, 22.085], [1.746, 6.934, 22.245], [7.1, 3.398, 18.515], [6.045, 8.924, 18.568], [6.07, 4.763, 24.294], [2.842, 3.432, 20.322], [2.267, 10.421, 18.433], [6.556, 3.653, 16.654], [10.09, 8.83, 19.732], [6.9, 3.277, 23.374], [1.085, 1.111, 15.277], [6.822, 9.406, 14.357], [9.704, 7.552, 15.844], [2.167, 3.208, 16.31], [8.526, 2.414, 15.537], [9.016, 10.572, 19.868], [1.907, 5.017, 14.672], [3.509, 1.697, 11.947], [4.577, 1.85, 16.052], [0.035, 9.914, 11.798], [2.922, 5.156, 18.366], [3.13, 8.376, 15.348], [2.647, 10.492, 16.44], [5.664, 5.542, 15.427]]}, "run_times": ["melt and quench of 2 cells with the learned potential PET-MAD, 64 runs (158 atoms): 1,939 to 5,186 s each on 4 vCPUs (AMD EPYC, Intel Xeon).", "r²SCAN relaxation, 123 runs (158 atoms): 122 to 1,612 s each on 16 vCPUs (AMD EPYC, Intel Xeon).", "HSE06 single point, 4 runs (158 atoms): 371 to 1,193 s each on 16 vCPUs (AMD EPYC, Intel Xeon)."]}